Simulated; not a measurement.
{"formula": "CaNi2Sn2", "space_group": "I4/mmm", "property": "orbital make-up of the electronic states", "method": {"name": "r²SCAN, with Löwdin's projections of the states", "program": "our DFT code", "known_error": "In our tests on 61 crystals, our DFT code and VASP agreed within 0.05 eV on a centre and 1 point on a share nine times in ten, but another choice of orbitals often changes a share by 10 to 60% of itself, and typically moves a centre by 0.1 eV, or by 0.3 for an early metal's d and 0.7 for a metal's p."}, "notes": ["Our DFT code projects the states on free atoms' orbitals, made orthogonal by Löwdin's method, and our own script averages over energy, so counts and shares are approximate.", "A shell's centre is the mean energy of the middle 80% of its filled states, over all its element's atoms, and its marks are the means around their 10% and 90% points. Its count includes its share of the bonds, so a formally empty shell has one too.", "Energies are from the Fermi level, and states are counted down to −12 eV, or −17 for Sn 5s and Sn 5p. A shell may have gaps between its marks, so its centre is a mean and needn't be a level. Weight in a distant band can pull a mark far out, and the centre too.", "Densities of states are of both spins, and are converged to about 5%, except beside narrow peaks and in dips. Those at the Fermi level are averaged over about 0.1 eV, so beside a steep edge they take in its tail.", "The rest of the states lies in shells that aren't named, such as most elements' outer s, or in no orbital, as between the atoms. Most metals' empty p shells aren't projected on, so their neighbours' counts and shares take in part of that weight.", "The empty d shell of Ca is projected on for the shares, and not for the counts.", "The d shell of Ca is wide enough to take in part of the neighbours' states, so its weight at the Fermi level can be too high.", "These states are calculated without spin–orbit coupling, which would split Sn 5p."], "values": {"filled_shells": {"Ni 3d": {"electrons_per_atom": 9.0, "centre_eV": -1.75, "lower_mark_eV": -2.9, "upper_mark_eV": -0.8}, "Sn 5s": {"electrons_per_atom": 1.5, "centre_eV": -7.81, "lower_mark_eV": -9.5, "upper_mark_eV": -3.5}, "Sn 5p": {"electrons_per_atom": 3.3, "centre_eV": -2.94, "lower_mark_eV": -5.5, "upper_mark_eV": -0.7}}, "states_at_the_fermi_level_per_eV_per_atom": 0.6, "mean_states_per_eV_per_atom_in_ranges_from_the_fermi_level": {"−1.5 to 0 eV": 1.13, "−0.3 to 0 eV": 0.65, "0 to 0.3 eV": 0.55, "0 to 1.5 eV": 0.41}, "shares_at_the_fermi_level_percent": {"Ni 3d": 47, "Sn 5p": 29, "Ca 3d": 13, "Sn 5s": 3, "the rest": 8}, "states_at_the_fermi_level_per_eV_per_atom_of_its_element": {"Ca 3d": 0.38, "Ni 3d": 0.7, "Sn 5s": 0.05, "Sn 5p": 0.44}}, "structure": {"cell": {"a": 4.356, "c": 10.7}, "sites": [["Ca", "2a", 0, 0, 0], ["Ni", "4d", 0, 0.5, 0.25], ["Sn", "4e", 0, 0, 0.3638]], "relaxed_in": "r²SCAN", "starting_structure": "a calculated one from the Open Quantum Materials Database"}, "ground_state": {"method": "r²SCAN", "program": "our DFT code", "energy_above_hull_meV_per_atom": 54, "magnetic_order": "none"}, "notes_on_the_results": {"notes": ["Within 1.5 eV of the Fermi level the density of states, per eV and atom and averaged over about 0.1 eV, is highest (3.57) at −1.45 eV. It stays above half of that from −1.68 to −1.27 eV, which reaches beyond those 1.5 eV. Within 1.5 eV of the Fermi level it is lowest (0.28) at the upper end of that range.", "The remaining notes are on the crystal's structure and ground state.", "Another structure of this formula, one from Alexandria in space group C2/m, lies 31 meV per atom below the crystal."]}, "run_times": {"this_property": ["Our DFT code, r²SCAN single point with density of states, 2 runs (5 atoms, 9×9×9 k-mesh, 16×16×16 k-mesh for the density of states): 25 to 50 s each on 4 vCPUs.", "Of these, the runs added for the analysis of the shells (methods run: r²SCAN) used 1.7 vCPU-minutes.", "Of these, the runs added for the analysis of the Fermi level (methods run: r²SCAN) used 3.3 vCPU-minutes.", "A calculation may also rest on runs that weren't added for it."]}}